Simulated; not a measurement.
{"formula": "LiFePO4", "space_group": "Cmcm", "property": "orbital make-up of the electronic states", "method": {"name": "r²SCAN+U (U = 2.5 eV on Fe), with Löwdin's projections of the states", "program": "our DFT code", "known_error": "In our tests on eleven compounds of Cr to Ni, VASP's U, which acts on other orbitals than our DFT code's, gave the d states 1 to 9 points more of the valence edge, in one made the lowest empty state another band's, and moved the d states' centre up by up to 0.4 eV and the anion's p down by up to 0.6 in the five where those were compared, while another choice of orbitals often changes a share by 10 to 60% of itself."}, "notes": ["Our DFT code projects the states on free atoms' orbitals, made orthogonal by Löwdin's method, and our own script averages over energy, so counts and shares are approximate.", "A shell's centre is the mean energy of the middle 80% of its filled states, over all its element's atoms, and its marks are the means around their 10% and 90% points. Its count includes its share of the bonds, so a formally empty shell has one too.", "What a shell has below the lowest energy that is counted, as in the 2s bands of N, O and F, is left out, so its count can be short.", "Energies are from the valence-band top, and states are counted down to −12 eV. A shell may have gaps between its marks, so its centre is a mean and needn't be a level. Weight in a distant band can pull a mark far out, and the centre too.", "The U lowers the filled states of the shell that it acts on and raises the empty ones, so these figures depend on its size.", "The shares of the highest filled and the lowest empty state are means over any states that are degenerate with them. Those within 0.3 eV can differ, since a flatter band nearby can outweigh that state.", "The rest of the states lies in shells that aren't named, such as most elements' outer s, or in no orbital, as between the atoms. Most metals' empty p shells aren't projected on, so their neighbours' counts and shares take in part of that weight.", "The remaining notes are on the crystal's structure and ground state.", "The measured crystal that matches it was made under high pressure, and may be only metastable at normal pressure.", "A real form can lie above another if it is made at high pressure or temperature. DFT can also misrank two forms, as r²SCAN puts rutile above anatase, and hcp Co above bcc.", "In our tests on oxides, the gap in r²SCAN with a U missed measured ones by 0.5 eV on average, and was about as often too wide as too narrow.", "r²SCAN+U can choose the wrong magnetic order, or give one to a crystal that really has none."], "caution": "The crystal's structure or ground state is in some doubt; see the notes after the results.", "values": {"filled_shells": {"Fe 3d": {"electrons_per_atom": 6.2, "centre_eV": -3.29, "lower_mark_eV": -6.2, "upper_mark_eV": -0.3}, "P 3p": {"electrons_per_atom": 1.1, "centre_eV": -6.92, "lower_mark_eV": -7.8, "upper_mark_eV": -4.2}, "O 2p": {"electrons_per_atom": 5.1, "centre_eV": -4.65, "lower_mark_eV": -8.0, "upper_mark_eV": -2.2}}, "shares_within_0.3_eV_of_the_valence_band_top_percent": {"Fe 3d": 92, "O 2p": 6, "the rest": 1}, "shares_within_0.3_eV_of_the_conduction_band_bottom_percent": {"Fe 3d": 94, "O 2p": 3, "P 3p": 1, "the rest": 3}, "shares_of_the_highest_filled_state_percent": {"Fe 3d": 91, "O 2p": 8, "the rest": 1}, "shares_of_the_lowest_empty_state_percent": {"Fe 3d": 94, "O 2p": 2, "the rest": 4}}, "structure": {"cell": {"a": 5.588, "b": 8.252, "c": 6.15}, "sites": [["Li", "4c", 0, 0.3358, 0.25], ["Fe", "4a", 0, 0, 0], ["P", "4c", 0, 0.6494, 0.25], ["O", "8f", 0, 0.2458, 0.5449], ["O", "8g", 0.2217, 0.5349, 0.25]], "relaxed_in": "r²SCAN+U (U = 2.5 eV on Fe)", "starting_structure": "a measured one from the Crystallography Open Database"}, "ground_state": {"method": "r²SCAN+U", "program": "our DFT code", "energy_above_hull_meV_per_atom": 12, "magnetic_order": "antiferromagnetic"}, "notes_on_the_results": {"notes": ["The remaining notes are on the crystal's structure and ground state.", "The crystal lies 12 meV per atom above another structure of this formula, a measured one (COD 4001845) in space group Pnma.", "In rougher runs, whose k-points may differ, another magnetic order has nearly the lowest one's energy, and a gap in r²SCAN+U that is about 0.6 eV narrower.", "The electrons with a U may settle in several states, and this is the lowest that a search found in this cell."]}, "run_times": {"this_property": ["Our DFT code, r²SCAN+U single point with density of states (14 atoms, 144 k-points, 1,296-point k-mesh for the density of states, spin-polarised): 47 s on 16 vCPUs (AMD EPYC)."]}}